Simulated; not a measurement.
{"material": "amorphous Ta₆₄Si₁₈Hf₁₂Ti₆ oxide", "family": "amorphous high-κ oxides", "design": {"base": "Ta", "second": "Hf", "second_percent": 12, "third": "Ti", "third_percent": 6, "fourth": "Si", "fourth_percent": 18, "nitrogen": 0}, "nominal_atomic_percent": {"Hf": 3.61, "O": 69.88, "Si": 5.42, "Ta": 19.28, "Ti": 1.81}, "method": "One cell of this glass, which learned potentials quenched from the melt and DFT then relaxed. One cell's values scatter about the glass's. Springs kept the hot anions from pairing. So fast a quench leaves more disorder than a real glass has, and the composition may really crystallise or unmix. VASP then calculated the cells in r²SCAN+rVV10 at one k-point, without spin. A cell counts as relaxed if no force is over 0.15 eV/Å. A learned potential proposes how the ions follow a strain or a field, and directions in which it slides are pinned. That can leave one cell's modulus a fifth too high. The moduli are Voigt's averages, an upper bound. Neighbours are counted within 1.32 times the cation's usual distance to its three nearest anions, and their means are over the cations. The mean bond length averages each kind of bond's median. The formation energy is from the elements' crystals and molecules, whose runs had their own cutoff and k-meshes, with no correction. The electrons' responses are plain r²SCAN's. The spectrum is of independent electrons on a finer mesh, with the empty bands raised by HSE06's shift. Tauc's line is fitted where α is 30,000 to 200,000 per cm, and no gap is given where it ends well below the cells' lowest transitions. The index is at 633 nm, from ε∞ in a finite field, with that spectrum's dispersion.", "check_against_measurements": {"summary": "Against measurements on dense films and bulk glasses of oxides and oxynitrides, this method's mean error, and its root-mean-square error in a change, were: density 1% low and 5% (45 cases); Young's modulus 18% low and 21% (29 cases); index 1% high and 3% (34 cases); dielectric constant κ 3% low and 37% (76 cases); Tauc gap 13% low and 23% (31 cases, and 1 with no value). Over amorphous materials of all sorts, they were 1% high and 2% for 50 bond lengths, and 1% high and 13% for 53 coordination numbers. No formation energy or thermal conductivity was compared.", "properties": {"density": {"bar": "met", "least_change_taken_as_resolved": "12%"}, "Young's modulus": {"bar": "missed, with an error in a change of 21% (23% among films), against a bar of 11% and 64% for predicting no change", "least_change_taken_as_resolved": "26%"}, "refractive index": {"bar": "missed, with an error in a change of 4.1% among films, against a bar of 3.5% and 19% for predicting no change", "least_change_taken_as_resolved": "7%"}, "dielectric constant κ": {"bar": "missed, with an error in a change of 37% (45% among films), against a bar of 15% and 90% for predicting no change", "least_change_taken_as_resolved": "57%"}, "Tauc gap": {"bar": "missed, with an error in a change of 23%, against a bar of 9% and 39% for predicting no change", "least_change_taken_as_resolved": "26%"}, "mean bond length": {"bar": "missed, with an error in a change of 2.7% among films, against a bar of 2% and 22% for predicting no change", "least_change_taken_as_resolved": "4%"}, "mean coordination number": {"bar": "missed, with an error in a change of 13% (15% among films), against a bar of 10% and 69% for predicting no change", "least_change_taken_as_resolved": "17%"}}}, "atoms_in_the_cell": {"Hf": 4, "O": 72, "Si": 5, "Ta": 20, "Ti": 2}, "density_g_per_cm3": 6.336, "youngs_modulus_gpa": 81.788, "mean_coordination": 5.323, "mean_bond_length_angstrom": 1.933, "formation_energy_ev_per_atom": -3.085, "bulk_modulus_gpa": 45.075, "shear_modulus_gpa": 34.147, "failures": [], "structure_from_the_learned_potential": {"cubic_cell_side_angstrom": 11.536, "positions_angstrom": {"Hf": [[8.248, 10.062, 8.075], [0.304, 7.215, 11.41], [0.51, 10.84, 0.844], [0.82, 2.25, 7.46]], "O": [[5.126, 6.532, 0.055], [4.855, 0.711, 6.362], [8.931, 10.023, 6.151], [5.905, 4.829, 7.969], [8.697, 2.196, 1.789], [8.714, 0.087, 9.104], [4.446, 10.052, 4.78], [9.229, 0.826, 4.31], [7.466, 6.263, 9.666], [2.035, 8.797, 9.083], [4.614, 0.384, 9.786], [7.253, 6.573, 2.587], [11.085, 9.024, 3.754], [3.759, 8.275, 6.763], [6.337, 9.999, 7.349], [8.744, 3.915, 8.331], [1.752, 6.851, 1.458], [3.067, 4.352, 0.256], [1.331, 3.777, 4.944], [10.437, 10.842, 2.146], [1.974, 1.319, 8.815], [2.943, 6.013, 5.557], [10.744, 2.023, 8.746], [3.44, 5.392, 8.378], [7.699, 7.567, 0.426], [1.677, 9.542, 2.224], [0.596, 10.449, 8.064], [0.715, 6.461, 4.249], [4.505, 3.321, 9.621], [9.969, 9.042, 8.638], [0.203, 9.079, 11.457], [4.088, 1.829, 0.287], [2.427, 6.785, 10.541], [2.763, 10.589, 10.964], [10.848, 1.223, 0.76], [5.086, 7.22, 4.777], [2.625, 8.284, 4.181], [11.294, 7.196, 9.422], [4.762, 8.598, 2.38], [7.701, 5.297, 5.987], [7.706, 8.721, 9.497], [4.131, 3.2, 7.011], [6.777, 3.038, 0.023], [9.863, 6.587, 11.187], [0.087, 1.78, 3.316], [11.275, 8.327, 6.343], [10.812, 7.192, 1.813], [10.767, 5.445, 6.011], [0.393, 0.035, 10.43], [8.615, 1.592, 6.817], [0.989, 2.884, 11.02], [4.184, 11.023, 1.842], [6.858, 2.027, 9.015], [9.062, 6.734, 7.847], [2.327, 3.099, 2.499], [3.338, 10.633, 7.853], [4.897, 7.632, 9.172], [9.493, 5.389, 3.083], [1.469, 6.95, 7.451], [2.27, 1.567, 6.14], [9.316, 3.336, 4.95], [6.256, 0.454, 0.092], [11.099, 1.687, 6.031], [9.218, 2.477, 10.699], [8.969, 7.294, 4.854], [3.833, 2.375, 4.474], [5.507, 9.317, 11.177], [1.807, 0.785, 1.232], [4.145, 5.833, 2.414], [1.144, 4.173, 7.498], [2.356, 0.147, 3.86], [8.637, 4.623, 0.742]], "Si": [[3.555, 7.488, 5.333], [3.882, 1.959, 6.032], [8.32, 3.037, 0.45], [4.471, 4.155, 8.257], [9.58, 1.839, 5.532]], "Ta": [[5.597, 1.962, 10.457], [9.932, 8.777, 5.203], [7.704, 5.336, 7.914], [4.686, 10.365, 6.629], [3.162, 7.238, 8.675], [8.706, 1.937, 8.687], [8.917, 6.318, 1.445], [1.18, 5.384, 6.039], [9.278, 5.235, 4.927], [4.693, 10.964, 11.505], [2.061, 11.039, 9.224], [0.822, 7.769, 3.013], [10.063, 1.069, 2.583], [0.315, 8.548, 8.145], [6.367, 7.694, 10.621], [2.414, 2.457, 0.736], [1.892, 2.163, 4.09], [5.458, 7.042, 2.95], [3.382, 6.059, 0.613], [3.262, 10.193, 3.222]], "Ti": [[11.192, 1.745, 10.61], [9.242, 7.42, 9.496]]}}, "structure_relaxed_by_dft": {"cubic_cell_side_angstrom": 11.446, "positions_angstrom": {"Hf": [[8.229, 10.058, 8.12], [0.338, 7.113, 11.322], [0.543, 10.713, 0.778], [0.829, 2.261, 7.321]], "O": [[5.177, 6.56, 0.334], [4.945, 0.811, 6.235], [8.852, 9.971, 6.19], [5.876, 4.749, 8.047], [8.528, 2.135, 1.689], [8.72, 0.149, 9.186], [4.488, 9.963, 4.734], [9.109, 0.762, 4.215], [7.448, 6.239, 9.673], [2.147, 8.806, 9.049], [4.246, 0.249, 9.647], [7.219, 6.478, 2.598], [11.118, 9.013, 3.833], [3.866, 8.134, 6.756], [6.309, 10.01, 7.45], [8.683, 3.916, 8.228], [1.736, 6.722, 1.477], [3.166, 4.26, 0.197], [1.26, 3.69, 5.012], [10.433, 10.701, 2.155], [1.956, 1.406, 8.727], [2.94, 5.924, 5.526], [10.666, 2.027, 8.606], [3.407, 5.367, 8.276], [7.725, 7.609, 0.515], [1.707, 9.41, 2.17], [0.717, 10.437, 7.95], [0.702, 6.39, 4.272], [4.284, 3.128, 9.378], [9.962, 9.064, 8.682], [0.154, 8.976, 11.318], [4.036, 1.704, 0.283], [2.446, 6.725, 10.48], [2.652, 10.446, 11.04], [10.619, 1.035, 0.592], [5.082, 7.126, 4.662], [2.606, 8.229, 4.228], [11.255, 7.147, 9.343], [4.581, 8.505, 2.353], [7.598, 5.318, 5.958], [7.69, 8.72, 9.534], [4.165, 3.312, 6.74], [6.608, 2.983, 11.353], [9.827, 6.473, 11.117], [11.436, 1.845, 3.162], [11.081, 8.222, 6.379], [10.731, 7.183, 1.842], [10.643, 5.414, 6.018], [0.52, 0.044, 10.282], [8.595, 1.475, 6.759], [0.909, 2.88, 11.033], [4.215, 10.999, 1.935], [6.721, 1.94, 8.825], [8.956, 6.802, 7.801], [2.208, 3.152, 2.505], [3.233, 10.611, 7.545], [4.949, 7.5, 9.194], [9.481, 5.275, 3.047], [1.506, 6.982, 7.388], [2.324, 1.561, 6.061], [9.224, 3.283, 4.959], [6.184, 0.341, 11.224], [11.067, 1.574, 5.863], [9.102, 2.542, 10.549], [8.92, 7.248, 4.76], [3.762, 2.319, 4.276], [5.383, 9.226, 11.166], [1.745, 0.81, 1.311], [4.025, 5.694, 2.472], [1.097, 4.186, 7.541], [2.234, 0.083, 3.883], [8.426, 4.598, 0.726]], "Si": [[3.591, 7.387, 5.307], [3.911, 2.001, 5.85], [8.163, 3.024, 0.383], [4.399, 4.111, 8.115], [9.514, 1.752, 5.438]], "Ta": [[5.465, 1.891, 10.267], [9.832, 8.756, 5.174], [7.633, 5.352, 7.881], [4.736, 10.388, 6.553], [3.205, 7.227, 8.586], [8.613, 1.952, 8.602], [8.867, 6.254, 1.469], [1.165, 5.358, 6.043], [9.183, 5.188, 4.9], [4.546, 10.859, 0.049], [2.232, 11.045, 9.18], [0.823, 7.707, 3.028], [9.926, 1.016, 2.475], [0.365, 8.584, 8.102], [6.377, 7.669, 10.623], [2.379, 2.468, 0.775], [1.781, 2.087, 4.056], [5.381, 6.937, 2.813], [3.37, 5.985, 0.638], [3.232, 10.076, 3.237]], "Ti": [[11.119, 1.706, 10.447], [9.237, 7.406, 9.465]]}}, "run_times": ["melt and quench on the learned potential PET-MAD-S 1.6 (with VASP's single points, to correct its pressure), 6 runs (96 to 103 atoms): 5,607 to 11,874 s each on 4 vCPUs (AMD EPYC, Intel Xeon).", "r²SCAN+rVV10 relaxation in VASP, 6 runs (96 to 103 atoms): 792 to 3,011 s each on 16 vCPUs (AMD EPYC, Intel Xeon).", "r²SCAN response to a field in VASP, 4 runs (96 to 103 atoms): 2,126 to 3,238 s each on 16 vCPUs (AMD EPYC).", "r²SCAN+rVV10 force constants in VASP, 4 runs (96 to 103 atoms): 618 to 913 s each on 16 vCPUs (AMD EPYC, Intel Xeon).", "r²SCAN+rVV10 elastic constants in VASP, 6 runs (96 to 103 atoms): 1,070 to 2,838 s each on 16 vCPUs (AMD EPYC, Intel Xeon).", "HSE06 levels in VASP, 4 runs (96 to 103 atoms): 243 to 475 s each on 16 vCPUs (AMD EPYC).", "r²SCAN optical spectrum in VASP, 4 runs (96 to 103 atoms): 572 to 997 s each on 16 vCPUs (AMD EPYC).", "r²SCAN response to a field in VASP (again, by damped steps, as the Born charges had missed their sum rule) (103 atoms): 5,249 s on 16 vCPUs (AMD EPYC)."]}